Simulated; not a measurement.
{"formula": "Cs2KU2S7", "space_group": "Cmcm", "property": "relaxed structure and formation energy", "method": {"name": "r²SCAN+rVV10", "program": "dft", "known_error": "On compounds of Pa to Cm in our tests, with or without rVV10, it missed over 50 measured formation enthalpies by 0.07 to 0.08 eV per atom and 147 volumes by 2.2% on average. Its competing phases and elements may have used any of our builds. Put on one zero, their energies agreed within 0.13 meV per atom in nine of ten, but about one magnetic run in fifty ended in another state."}, "notes": ["A learned potential took the relaxation's first steps, and DFT finished it. No distortion of lower symmetry was looked for, except any that an order of spins or orbitals brings, so the crystal may be unstable against one.", "In our tests the cohesive energies of Th to Cm missed by up to 1 eV per atom.", "A label such as Cs1 counts that element's sites, in the structure's order.", "The formation energy is relative to bcc Cs, bcc K, α-U and orthorhombic S₈.", "A partly filled 5f shell has several states in r²SCAN, and a calculation can end in one that is up to 0.1 eV per atom above the lowest, with another gap and another ranking of the magnetic orders. An order of the 5f electrons can distort a crystal far more here than it really does: in our tests it strained a cubic one by 3.5%.", "The moments on uranium are the spins alone, without the orbital moment, which opposes the spin and is usually as large or larger. The real moments on uranium, and their order, may be quite different, or they may vanish.", "Uranium has no stable isotope, so this crystal is radioactive.", "r²SCAN+rVV10 can choose the wrong magnetic order, or give one to a crystal that really has none."], "caution": "Some of these results are doubtful; see the notes after them.", "structure": {"cell": {"a": 7.334, "b": 27.392, "c": 7.334}, "sites": [["Cs", "4c", 0, 0.0636, 0.25], ["Cs", "4c", 0, 0.4362, 0.25], ["K", "4c", 0, 0.25, 0.25], ["U", "4c", 0, 0.6549, 0.25], ["U", "4c", 0, 0.8434, 0.25], ["S", "4c", 0, 0.5649, 0.25], ["S", "4c", 0, 0.7506, 0.25], ["S", "4c", 0, 0.9325, 0.25], ["S", "16h", 0.2467, 0.1595, 0.5031]], "relaxed_in": "r²SCAN+rVV10", "before_relaxation": {"source": "a calculated one from the Alexandria database", "space_group": "I4/mmm", "cell": {"a": 5.222, "c": 27.888}, "sites": [["Cs", "4e", 0, 0, 0.1861], ["K", "2a", 0, 0, 0], ["U", "4e", 0, 0, 0.4068], ["S", "2b", 0, 0, 0.5], ["S", "4e", 0, 0, 0.3185], ["S", "8g", 0, 0.5, 0.0904]]}}, "values": {"formation_energy_eV_per_atom": -1.548, "cohesive_energy_eV_per_atom": 4.55, "band_gap_eV": 0.72, "gap_is_direct": true, "least_direct_gap_eV": 0.72, "density_g_per_cm3": 4.53, "volume_Å3_per_atom": 30.69, "magnetic_order": "ferromagnetic", "kind_of_order_is_decided_in_this_method": false, "net_moment_μB_per_formula_unit": 1.0, "dimensions_of_bonding": 3, "is_polar": false, "nearest_neighbours_Å": {"U–S": 2.44, "Cs–S": 3.53, "K–S": 3.59}, "neighbours": {"Cs1 and Cs2": "9 S at 3.53 to 3.69 Å", "K": "12 S (8 at 3.59 and 4 at 3.67 Å) [KS₁₂ cuboctahedron]", "U1": "6 S (1 at 2.46, 1 at 2.62 and 4 at 2.63 Å) [US₆ octahedron]", "U2": "6 S (1 at 2.44, 1 at 2.54 and 4 at 2.56 Å) [US₆ octahedron]", "S1 and S3": "1 U at 2.44 to 2.46 Å and 5 Cs at 3.53 to 3.67 Å", "S2": "2 U at 2.54 and 2.62 Å (180° apart) and 4 K at 3.67 Å", "S4": "2 U at 2.56 and 2.63 Å (176° apart), 2 K at 3.59 Å and 2 Cs at 3.69 Å"}}, "notes_on_the_results": {"notes": ["Another state ties with parallel spins, which are shown by convention.", "The crystal's structure is within 0.1 Å of space group I4/mmm.", "The crystal's relaxation began in space group I4/mmm with 12 atoms in the primitive cell, and didn't keep that symmetry.", "Through its 6 S, each U shares corners with 5 U (U–S–U 176 to 180°). That count leaves out Cs and K.", "No energy above the hull was calculated in this method.", "The magnetic order is undecided, since the lowest states are too close to rank with confidence. The spins lie 7.3 Å or more apart and hardly couple, so they would be paramagnetic at all but the lowest temperatures.", "The band gap is direct, at the zone-boundary point k = (0, 1, 0). Both edges of the gap belong to the majority spin. r²SCAN puts the filled 5f levels of uranium too high and the empty ones too low, so the real gap may be much wider than r²SCAN's. Here k is in the reciprocal axes of the conventional cell.", "The f electrons can settle in several states here, and a plain start needn't reach the lowest. So after a first relaxation and search of the magnetic orders, the DFT code searched for it, on coarse settings and with no symmetry imposed. The r²SCAN+rVV10 structure and order were then found again, starting from that search's orbitals. A lower state may still exist, as in a larger cell. Each search of the orbitals was also tried with a negligible U, of 10⁻⁶ eV, which can change where it ends. The crystal isn't compared with competing phases, since their orbitals weren't searched in that way. The ground state wasn't run with spin–orbit coupling, since such a run can't be started from chosen orbitals here."]}, "run_times": {"relaxation_and_ground_state": ["The learned potential PET-OMat, first guess at the structure, which DFT may not use (12 atoms): 11 s on 4 vCPUs (AMD EPYC).", "r²SCAN+rVV10 single point, 2 runs (12 atoms): 13 s (128 k-points, light settings) and 14 s (25 k-points, spin-polarised) on 4 vCPUs (Intel Xeon).", "r²SCAN+rVV10 single point, 9 runs (spin-polarised, light settings): from 7 s (12 atoms, 128 k-points) to 35 s (24 atoms, 100 k-points) on 16 vCPUs (Intel Xeon), summing to 2.6 min.", "r²SCAN+rVV10 relaxation, 6 runs (spin-polarised): from 1.9 min (24 atoms, 75 k-points, 2 steps) to 9.7 min (48 atoms, 45 k-points, 2 steps) on 16 vCPUs (Intel Xeon), summing to 24 min.", "r²SCAN+rVV10 relaxation (24 atoms, 32 k-points, spin-polarised, 8 steps): 12 min on 8 vCPUs (Intel Xeon).", "r²SCAN+rVV10 search for the lowest filling of the orbitals, 2 runs (24 atoms, 6 k-points, spin-polarised, light settings): 3.7 to 5.5 min each on 8 vCPUs (Intel Xeon).", "r²SCAN+rVV10 search for the lowest filling of the orbitals, 4 runs (spin-polarised, light settings): from 3.8 min (24 atoms, 6 k-points) to 40 min (48 atoms, 3 k-points) on 4 vCPUs (Intel Xeon), summing to 78 min.", "r²SCAN+rVV10 single point, 10 runs: from 41 s (24 atoms, 32 k-points, light settings) to 6.8 min (24 atoms, 32 k-points, spin-polarised) on 8 vCPUs (Intel Xeon), summing to 26 min.", "r²SCAN+rVV10 single point, 4 runs (48 atoms, spin-polarised): from 1.8 min (24 k-points, light settings) to 9.8 min (16 k-points) on 16 vCPUs (Intel Xeon), summing to 21 min.", "r²SCAN+rVV10 single point, 3 runs (spin-polarised): from 3.6 min (24 atoms, 48 k-points, light settings) to 15 min (48 atoms, 16 k-points, light settings) on 4 vCPUs (Intel Xeon), summing to 26 min.", "r²SCAN+rVV10 single point with band energies (24 atoms, 90 k-points, bands at 57 k-points, spin-polarised): 8.6 min on 16 vCPUs (Intel Xeon).", "r²SCAN+rVV10 single point with band energies (24 atoms, 90 k-points, bands at 9 k-points, spin-polarised): 9.8 min on 4 vCPUs (Intel Xeon).", "Together these used 29 vCPU-hours."]}}